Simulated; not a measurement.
{"material": "Pmmn Cu₃Sn(100) on Fm-3m NiSi₂(110)", "family": "joints between two conductors", "design": {"substrate": "NiSi2", "film": "Cu3Sn", "fit": 1}, "method": "One abrupt interface between two stoichiometric slabs in vacuum, at 0 K, with the film strained to the substrate. Indices are on the axes of each space group's standard setting. Each crystal was relaxed beforehand in r²SCAN+rVV10 in VASP. The learned potential PET-MAD ranked its faces and endings, and with D3 chose the arrangement, and but for magnetic metals and some other magnets set the film's thinning and inner displacements and each slab's far face, which DFT holds as they are. r²SCAN+rVV10 in our DFT code (PAW, 480 eV, dipole correction) relaxed up to 6 Å on each side of the interface, and the same atoms of each slab alone, for up to three pairs of endings. The values are those of the pair with the highest work of separation less the cost of its two cuts, which is the potential's less what the bare slabs gain in DFT.", "check_against_measurements": {"summary": "The works were compared with published values for 30 pairs. The 6 pairs of solid elements, whose values rest on estimated surface energies, were 0.27 J/m² off (root mean square), but the 24 of a metal on a carbide, nitride or boride, mostly measured as liquid drops and then raised by 28% (the median by which the solid metals' calculated surface energies exceed their liquids' measured surface tensions), were 1.3 J/m² too high on average, and their differences hardly beat predicting none (1.15 against 1.26 J/m²). The work functions of 41 faces, nearly all of elements, were 0.31 eV off, and 0.11 eV too low on average. Works between other compounds, and the distance, are unchecked. About a fifth of the library was added after this comparison: most of its magnets, ordered alloys and semimetals, every crystal of over 24 atoms, and those with Pr, Nd or a noble gas.", "properties": {"work of separation": {"bar": "missed, with an error in a change of 1.18 J/m², against a bar of 0.45 and 1.44 for predicting no change", "least_change_taken_as_resolved": "1.45 J/m²"}, "contact potential": {"bar": "missed, with an error in a change of 0.41 eV, against a bar of 0.30 and 0.82 for predicting no change", "least_change_taken_as_resolved": "0.45 eV"}}}, "warnings": ["Nothing tests how far the two crystals would react in time, or whether this interface could be grown. Other faces, endings or oxygen contents can give very different values."], "substrate": {"formula": "NiSi2", "space_group": "Fm-3m", "lattice_lengths_A": [5.375, 5.375, 5.375], "face": "(110)", "cells_in_the_ending": 1, "outer_planes_before_relaxing": "NiSi₂, NiSi₂ at 1.9 Å", "on_the_relaxed_bare_face": "each element's outermost atom lies at a depth of 0.0 Å for Si and 0.1 Å for Ni", "bare_work_function_eV": 4.7}, "film": {"formula": "Cu3Sn", "space_group": "Pmmn", "lattice_lengths_A": [4.282, 5.459, 4.757], "face": "(100)", "cells_in_the_ending": 1, "outer_planes_before_relaxing": "Cu₃Sn, Cu₃Sn at 2.1 Å", "on_the_relaxed_bare_face": "each element's outermost atom lies at a depth of 0.0 Å for Sn and 0.3 Å for Cu", "note": "The lattice lengths are the unstrained crystal's, and the bare levels the strained film's.", "bare_work_function_eV": 4.72}, "fit": "4 cells of Cu₃Sn(100) on 5 of NiSi₂(110), with [010] along [001], in 102.1 Å² and 201 atoms; the film is strained by −0.1% and −1.6% in the plane and +1.0% along its normal", "values": {"work_of_separation_J_per_m2": 2.0, "shortest_distance_across_A": 2.34, "contact_potential_eV": 0.02}, "standard_errors": {}, "definitions": {"work_of_separation_J_per_m2": "The energy to part the interface into two relaxed slabs, with the film still strained.", "shortest_distance_across_A": "The shortest distance between an atom of the substrate and one of the film.", "contact_potential_eV": "The film's work function less the substrate's, on the bare faces that join."}, "search": ["the learned potential PET-MAD, with D3's dispersion, relaxed 32 placings, and has a work of separation of 2.34 J/m² for this one", "NiSi₂ ends, before relaxing and in one cell of its face, in NiSi₂, NiSi₂ at 1.9 Å", "Cu₃Sn ends, before relaxing and in one cell of its face, in Cu₃Sn, Cu₃Sn at 2.1 Å"], "other_endings": [], "bonding": "shortest distance across 2.34 Å (Cu–Si, the film's atom first); contacts within 1.17 times their covalent radii and 0.7 Å of both atoms' shortest: Cu–Si 17.6 per nm² at 2.34–2.73 Å, Cu–Ni 10.8 per nm² at 2.48–2.93 Å, Sn–Si 3.9 per nm² at 2.59–2.87 Å, Sn–Ni 2.9 per nm² at 2.67–2.86 Å", "structure": {"cell_A": [[0.0, 5.375, 0.0], [-19.002, 0.0, 0.0], [0.0, 0.0, 38.4]], "symbols": "Ni Si Si Ni Si Si Ni Si Si Ni Si Si Ni Si Si Ni Si Si Ni Si Si Ni Si Si Ni Si Si Ni Si Si Ni Si Si Ni Si Si Ni Si Si Ni Si Si Ni Si Si Ni Si Si Ni Si Si Ni Si Si Ni Si Si Ni Si Si Ni Si Si Ni Si Si Ni Si Si Ni Si Si Ni Si Si Ni Si Si Ni Si Si Ni Si Si Ni Si Si Ni Si Si Ni Si Si Ni Si Si Ni Si Si Ni Si Si Ni Si Si Cu Cu Cu Sn Cu Cu Cu Sn Cu Cu Cu Sn Cu Cu Cu Sn Cu Cu Cu Sn Cu Cu Cu Sn Cu Cu Cu Sn Cu Cu Cu Sn Cu Cu Cu Sn Cu Cu Cu Sn Cu Cu Cu Sn Cu Cu Cu Sn Cu Cu Cu Sn Cu Cu Cu Sn Cu Cu Cu Sn Cu Cu Cu Sn Cu Cu Cu Sn Cu Cu Cu Sn Cu Cu Cu Sn Cu Cu Cu Sn Cu Cu Cu Sn Cu Cu Cu Sn Cu Cu Cu Sn Cu Cu Cu Sn", "substrate_atoms": 105, "positions_from_the_learned_potential_A": [[-15.2, 0.0, 7.06], [-13.3, 1.43, 6.95], [-13.3, 3.95, 6.95], [-13.3, 2.69, 9.0], [-15.2, 4.03, 8.85], [-15.2, 1.35, 8.85], [-15.2, 0.0, 10.79], [-13.3, 1.33, 10.8], [-13.3, 4.05, 10.8], [-13.3, 2.69, 12.68], [-15.2, 4.03, 12.68], [-15.2, 1.34, 12.68], [-15.21, 5.35, 14.53], [-13.3, 1.29, 14.52], [-13.3, 4.02, 14.55], [-13.3, 2.62, 16.35], [-15.2, 3.96, 16.39], [-15.19, 1.29, 16.41], [-15.14, 5.25, 18.2], [-13.31, 1.21, 18.21], [-13.32, 3.87, 18.25], [-11.4, 0.0, 7.06], [-9.5, 1.43, 6.95], [-9.5, 3.95, 6.95], [-9.5, 2.69, 9.0], [-11.4, 4.03, 8.85], [-11.4, 1.35, 8.85], [-11.4, 0.0, 10.79], [-9.5, 1.33, 10.8], [-9.5, 4.05, 10.8], [-9.5, 2.69, 12.68], [-11.4, 4.03, 12.68], [-11.4, 1.34, 12.68], [-11.39, 5.35, 14.55], [-9.5, 1.33, 14.56], [-9.49, 4.02, 14.58], [-9.51, 2.66, 16.46], [-11.4, 3.96, 16.42], [-11.41, 1.28, 16.44], [-11.47, 5.24, 18.26], [-9.64, 1.25, 18.29], [-9.5, 4.02, 18.37], [-7.6, 0.0, 7.06], [-5.7, 1.43, 6.95], [-5.7, 3.95, 6.95], [-5.7, 2.69, 9.0], [-7.6, 4.03, 8.85], [-7.6, 1.35, 8.85], [-7.6, 0.0, 10.79], [-5.7, 1.33, 10.8], [-5.7, 4.05, 10.8], [-5.7, 2.69, 12.68], [-7.6, 4.03, 12.68], [-7.6, 1.34, 12.68], [-7.6, 0.01, 14.57], [-5.7, 1.36, 14.58], [-5.7, 4.06, 14.56], [-5.7, 2.75, 16.43], [-7.61, 4.05, 16.49], [-7.59, 1.36, 16.47], [-7.6, 0.04, 18.31], [-5.76, 1.48, 18.34], [-5.69, 4.08, 18.38], [-3.8, 0.0, 7.06], [-1.9, 1.43, 6.95], [-1.9, 3.95, 6.95], [-1.9, 2.69, 9.0], [-3.8, 4.03, 8.85], [-3.8, 1.35, 8.85], [-3.8, 0.0, 10.79], [-1.9, 1.33, 10.8], [-1.9, 4.05, 10.8], [-1.9, 2.69, 12.68], [-3.8, 4.03, 12.68], [-3.8, 1.34, 12.68], [-3.8, 0.03, 14.58], [-1.89, 1.36, 14.59], [-1.9, 4.06, 14.57], [-1.9, 2.75, 16.46], [-3.8, 4.09, 16.5], [-3.8, 1.42, 16.47], [-3.82, 0.13, 18.3], [-1.83, 1.45, 18.36], [-1.92, 4.11, 18.42], [-19.0, 0.0, 7.06], [-17.1, 1.43, 6.95], [-17.1, 3.95, 6.95], [-17.1, 2.69, 9.0], [-19.0, 4.03, 8.85], [-19.0, 1.35, 8.85], [-0.0, 0.0, 10.79], [-17.1, 1.33, 10.8], [-17.1, 4.05, 10.8], [-17.1, 2.69, 12.68], [0.0, 4.03, 12.68], [0.0, 1.34, 12.68], [-0.0, 0.01, 14.58], [-17.11, 1.33, 14.56], [-17.12, 4.02, 14.58], [-17.1, 2.67, 16.46], [-18.98, 4.05, 16.51], [-0.0, 1.36, 16.49], [-18.97, 0.04, 18.34], [-16.93, 1.27, 18.29], [-17.06, 3.99, 18.42], [-6.81, 1.81, 31.12], [-4.6, 3.19, 31.12], [-4.6, 0.44, 31.11], [-6.96, 4.5, 31.45], [-3.83, 4.5, 29.03], [-6.11, 3.2, 29.05], [-6.11, 0.42, 29.04], [-3.73, 1.81, 29.03], [-6.77, 1.81, 26.91], [-4.6, 3.17, 26.89], [-4.6, 0.45, 26.89], [-6.97, 4.5, 26.86], [-3.92, 4.44, 24.77], [-6.06, 3.08, 24.77], [-6.1, 0.44, 24.76], [-3.7, 1.75, 24.76], [-6.69, 1.71, 22.63], [-4.59, 3.06, 22.59], [-4.6, 0.29, 22.66], [-6.94, 4.39, 22.66], [-3.75, 4.15, 20.34], [-5.99, 2.9, 20.39], [-6.03, 0.1, 20.38], [-3.74, 1.52, 20.56], [-11.56, 1.81, 31.12], [-9.35, 3.19, 31.12], [-9.35, 0.44, 31.11], [-11.71, 4.5, 31.45], [-8.58, 4.5, 29.03], [-10.86, 3.2, 29.05], [-10.86, 0.42, 29.04], [-8.48, 1.81, 29.03], [-11.52, 1.81, 26.91], [-9.35, 3.17, 26.89], [-9.35, 0.45, 26.89], [-11.72, 4.5, 26.86], [-8.68, 4.54, 24.75], [-10.84, 3.21, 24.73], [-10.83, 0.55, 24.76], [-8.47, 1.85, 24.73], [-11.46, 1.97, 22.64], [-9.37, 3.26, 22.56], [-9.33, 0.48, 22.58], [-11.73, 4.67, 22.6], [-8.36, 4.32, 20.44], [-10.8, 3.63, 20.32], [-10.86, 0.89, 20.45], [-8.32, 1.7, 20.52], [-16.31, 1.81, 31.12], [-14.1, 3.19, 31.12], [-14.1, 0.44, 31.11], [-16.46, 4.5, 31.45], [-13.33, 4.5, 29.03], [-15.61, 3.2, 29.05], [-15.61, 0.42, 29.04], [-13.23, 1.81, 29.03], [-16.27, 1.81, 26.91], [-14.1, 3.17, 26.89], [-14.1, 0.45, 26.89], [-16.47, 4.5, 26.86], [-13.4, 4.58, 24.74], [-15.63, 3.2, 24.72], [-15.57, 0.53, 24.7], [-13.23, 1.89, 24.73], [-16.27, 1.97, 22.55], [-14.19, 3.42, 22.66], [-14.11, 0.64, 22.52], [-16.5, 4.66, 22.5], [-13.21, 5.02, 20.28], [-15.46, 3.75, 20.24], [-15.48, 1.05, 20.34], [-13.13, 2.32, 20.61], [-2.06, 1.81, 31.12], [-18.85, 3.19, 31.12], [-18.85, 0.44, 31.11], [-2.21, 4.5, 31.45], [-18.08, 4.5, 29.03], [-1.36, 3.2, 29.05], [-1.36, 0.42, 29.04], [-17.98, 1.81, 29.03], [-2.02, 1.81, 26.91], [-18.85, 3.17, 26.89], [-18.85, 0.45, 26.89], [-2.22, 4.5, 26.86], [-18.12, 4.45, 24.75], [-1.3, 3.07, 24.77], [-1.32, 0.42, 24.76], [-17.94, 1.76, 24.75], [-2.02, 1.66, 22.63], [-18.86, 3.07, 22.64], [-18.92, 0.29, 22.67], [-2.24, 4.34, 22.64], [-18.25, 4.22, 20.46], [-1.48, 2.89, 20.38], [-1.37, 0.17, 20.46], [-18.13, 1.63, 20.57]], "relaxed_positions_A": [[-15.2, 0.0, 7.06], [-13.3, 1.43, 6.95], [-13.3, 3.95, 6.95], [-13.3, 2.69, 9.0], [-15.2, 4.03, 8.85], [-15.2, 1.35, 8.85], [-15.2, 0.0, 10.79], [-13.3, 1.33, 10.8], [-13.3, 4.05, 10.8], [-13.3, 2.69, 12.68], [-15.2, 4.03, 12.68], [-15.2, 1.34, 12.68], [-15.21, 5.36, 14.53], [-13.3, 1.31, 14.54], [-13.3, 4.02, 14.57], [-13.3, 2.63, 16.39], [-15.2, 3.98, 16.4], [-15.19, 1.3, 16.43], [-15.15, 5.27, 18.21], [-13.31, 1.2, 18.23], [-13.33, 3.9, 18.29], [-11.4, 0.0, 7.06], [-9.5, 1.43, 6.95], [-9.5, 3.95, 6.95], [-9.5, 2.69, 9.0], [-11.4, 4.03, 8.85], [-11.4, 1.35, 8.85], [-11.4, 0.0, 10.79], [-9.5, 1.33, 10.8], [-9.5, 4.05, 10.8], [-9.5, 2.69, 12.68], [-11.4, 4.03, 12.68], [-11.4, 1.34, 12.68], [-11.39, 5.36, 14.55], [-9.49, 1.35, 14.58], [-9.49, 4.01, 14.59], [-9.49, 2.66, 16.48], [-11.4, 3.98, 16.44], [-11.41, 1.29, 16.47], [-11.45, 5.25, 18.28], [-9.63, 1.26, 18.32], [-9.49, 4.02, 18.41], [-7.6, 0.0, 7.06], [-5.7, 1.43, 6.95], [-5.7, 3.95, 6.95], [-5.7, 2.69, 9.0], [-7.6, 4.03, 8.85], [-7.6, 1.35, 8.85], [-7.6, 0.0, 10.79], [-5.7, 1.33, 10.8], [-5.7, 4.05, 10.8], [-5.7, 2.69, 12.68], [-7.6, 4.03, 12.68], [-7.6, 1.34, 12.68], [-7.6, 0.01, 14.58], [-5.7, 1.37, 14.6], [-5.69, 4.06, 14.57], [-5.68, 2.76, 16.45], [-7.6, 4.06, 16.52], [-7.57, 1.36, 16.5], [-7.59, 0.05, 18.33], [-5.74, 1.47, 18.37], [-5.66, 4.1, 18.42], [-3.8, 0.0, 7.06], [-1.9, 1.43, 6.95], [-1.9, 3.95, 6.95], [-1.9, 2.69, 9.0], [-3.8, 4.03, 8.85], [-3.8, 1.35, 8.85], [-3.8, 0.0, 10.79], [-1.9, 1.33, 10.8], [-1.9, 4.05, 10.8], [-1.9, 2.69, 12.68], [-3.8, 4.03, 12.68], [-3.8, 1.34, 12.68], [-3.79, 0.03, 14.57], [-1.89, 1.38, 14.61], [-1.9, 4.05, 14.58], [-1.89, 2.76, 16.47], [-3.79, 4.11, 16.51], [-3.79, 1.42, 16.48], [-3.78, 0.14, 18.31], [-1.82, 1.47, 18.39], [-1.9, 4.11, 18.44], [-19.0, 0.0, 7.06], [-17.1, 1.43, 6.95], [-17.1, 3.95, 6.95], [-17.1, 2.69, 9.0], [-19.0, 4.03, 8.85], [-19.0, 1.35, 8.85], [-0.0, 0.0, 10.79], [-17.1, 1.33, 10.8], [-17.1, 4.05, 10.8], [-17.1, 2.69, 12.68], [0.0, 4.03, 12.68], [0.0, 1.34, 12.68], [-0.0, 0.01, 14.58], [-17.11, 1.35, 14.58], [-17.11, 4.02, 14.59], [-17.1, 2.67, 16.48], [-18.98, 4.07, 16.54], [-0.0, 1.36, 16.51], [-18.96, 0.06, 18.36], [-16.93, 1.29, 18.33], [-17.07, 4.0, 18.45], [-6.83, 1.78, 31.21], [-4.62, 3.15, 31.2], [-4.62, 0.4, 31.2], [-6.98, 4.47, 31.53], [-3.85, 4.47, 29.11], [-6.13, 3.17, 29.13], [-6.13, 0.39, 29.13], [-3.75, 1.78, 29.11], [-6.79, 1.78, 26.99], [-4.62, 3.13, 26.98], [-4.62, 0.42, 26.97], [-6.99, 4.47, 26.94], [-3.92, 4.41, 24.84], [-6.08, 3.04, 24.84], [-6.09, 0.4, 24.83], [-3.71, 1.73, 24.83], [-6.71, 1.68, 22.7], [-4.6, 3.04, 22.65], [-4.6, 0.28, 22.7], [-6.95, 4.37, 22.73], [-3.8, 4.19, 20.41], [-6.03, 2.9, 20.43], [-6.06, 0.14, 20.45], [-3.77, 1.53, 20.58], [-11.58, 1.78, 31.21], [-9.37, 3.15, 31.2], [-9.37, 0.4, 31.2], [-11.73, 4.47, 31.53], [-8.6, 4.47, 29.11], [-10.88, 3.17, 29.13], [-10.88, 0.39, 29.13], [-8.5, 1.78, 29.11], [-11.54, 1.78, 26.99], [-9.37, 3.13, 26.98], [-9.37, 0.42, 26.97], [-11.74, 4.47, 26.94], [-8.69, 4.49, 24.82], [-10.86, 3.16, 24.81], [-10.84, 0.5, 24.83], [-8.48, 1.79, 24.81], [-11.49, 1.91, 22.71], [-9.38, 3.19, 22.62], [-9.35, 0.41, 22.62], [-11.74, 4.61, 22.68], [-8.34, 4.27, 20.49], [-10.79, 3.63, 20.38], [-10.88, 0.85, 20.51], [-8.35, 1.66, 20.57], [-16.33, 1.78, 31.21], [-14.12, 3.15, 31.2], [-14.12, 0.4, 31.2], [-16.48, 4.47, 31.53], [-13.35, 4.47, 29.11], [-15.63, 3.17, 29.13], [-15.63, 0.39, 29.13], [-13.25, 1.78, 29.11], [-16.29, 1.78, 26.99], [-14.12, 3.13, 26.98], [-14.12, 0.42, 26.97], [-16.49, 4.47, 26.94], [-13.44, 4.54, 24.81], [-15.63, 3.17, 24.78], [-15.61, 0.47, 24.76], [-13.26, 1.84, 24.81], [-16.31, 1.9, 22.63], [-14.22, 3.35, 22.67], [-14.13, 0.59, 22.59], [-16.52, 4.59, 22.54], [-13.21, 4.95, 20.37], [-15.44, 3.75, 20.26], [-15.46, 1.01, 20.41], [-13.11, 2.26, 20.63], [-2.08, 1.78, 31.21], [-18.87, 3.15, 31.2], [-18.87, 0.4, 31.2], [-2.23, 4.47, 31.53], [-18.1, 4.47, 29.11], [-1.38, 3.17, 29.13], [-1.38, 0.39, 29.13], [-18.0, 1.78, 29.11], [-2.04, 1.78, 26.99], [-18.87, 3.13, 26.98], [-18.87, 0.42, 26.97], [-2.24, 4.47, 26.94], [-18.13, 4.45, 24.81], [-1.31, 3.06, 24.83], [-1.34, 0.39, 24.82], [-17.97, 1.76, 24.83], [-2.05, 1.64, 22.67], [-18.89, 3.05, 22.67], [-18.93, 0.28, 22.72], [-2.24, 4.33, 22.69], [-18.29, 4.22, 20.5], [-1.5, 2.9, 20.42], [-1.42, 0.17, 20.47], [-18.13, 1.61, 20.6]], "largest_force_eV_per_A": 0.027}, "run_times": ["structure search with the learned potential PET-MAD and D3 (201 atoms): 359 s on 16 vCPUs (AMD EPYC).", "r²SCAN+rVV10 relaxation of a slab in our DFT code, 3 runs (96 to 201 atoms): 115 to 1,253 s each on 16 vCPUs (AMD EPYC).", "r²SCAN+rVV10 single point of a slab in our DFT code, 3 runs (96 to 201 atoms): 80 to 814 s each on 16 vCPUs (AMD EPYC, Intel Xeon)."]}